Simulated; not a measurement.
{"formula": "K2NaPbF8", "space_group": "P2/m", "property": "refractive index and optical absorption", "method": {"name": "r²SCAN by independent particles, moved to HSE06's gap, without excitons, local fields, phonons or spin–orbit coupling", "program": "dft", "known_error": "We have no test on magnets, and in our tests on 54 other crystals with direct gaps over 1.2 eV, it missed the refractive index measured below the gap by 3% on average."}, "notes": ["In a magnet one shift for all transitions is crude, and those within an ion's own shell, which colour many such crystals, are missing. If p, d or f levels of Pb form a band edge, spin–orbit coupling mixes them, which can brighten a weak or forbidden transition, though not one that parity forbids, and can shrink the spread between polarisations.", "The onsets share the error of HSE06's gap. We have no test on such magnets, and in our tests on 44 magnetic insulators of 3d metals HSE06 missed the measured gap by 0.7 eV on average.", "Coordinates of k are in the reciprocal axes of the conventional cell.", "The remaining notes are on the crystal's structure and ground state.", "Where the moments lie on non-metals, the gap in r²SCAN can be far narrower than a hybrid functional's.", "r²SCAN can choose the wrong magnetic order, or give one to a crystal that really has none."], "caution": "The crystal's structure or ground state is in some doubt; see the notes after the results.", "values": {"refractive_index_at_long_wavelengths": 1.47, "electronic_permittivity": 2.17, "refractive_index_at_589_nm": 1.49, "refractive_index_at_589_nm_by_polarisation": {"nearly perpendicular to the bc plane": 1.43, "along b": 1.46, "at 3° from c": 1.58}, "birefringence_at_long_wavelengths": 0.124, "birefringence_at_589_nm": 0.142, "abbe_number": 36, "onset_of_direct_absorption_at_1_per_μm_eV": 4.17, "onset_above_band_gap_eV": 0.1, "onset_of_direct_absorption_at_10_per_μm_eV": 5.46, "direct_absorption_at_589_nm_per_μm": 0, "efficiency_of_an_ideal_solar_cell_0.5_μm_thick_by_direct_absorption_percent": 0.0}, "structure": {"cell": {"a": 4.466, "b": 7.533, "c": 5.789, "beta": 96.04}, "sites": [["K", "2i", 0, 0.248, 0], ["Na", "1g", 0.5, 0, 0.5], ["Pb", "1h", 0.5, 0.5, 0.5], ["F", "2m", 0.0175, 0, 0.3332], ["F", "2n", 0.0838, 0.5, 0.2984], ["F", "4o", 0.4387, 0.2863, 0.7236]], "relaxed_in": "r²SCAN", "starting_structure": "a calculated one from the Alexandria database"}, "ground_state": {"method": "r²SCAN", "program": "dft", "energy_above_hull_meV_per_atom": 52, "magnetic_order": "ferromagnetic", "kind_of_order_is_decided_in_this_method": false}, "notes_on_the_results": {"notes": ["Every transition is moved up by 1.87 eV, which makes the least direct gap 4.07 eV, as in HSE06. That is also its band gap.", "The transition across r²SCAN's least direct gap, at the zone-boundary point k = (0, 0, 0.5), is forbidden or nearly so: its Kane energy 2|p|²/m is under 0.01 eV. The first transition at that point whose mean Kane energy is 1 eV or more lies 1.43 eV higher.", "Some polarisation reaches 1 per μm at 4.10 eV, and each has done so by 5.80 eV. But they don't all reach it at once until 6.26 eV.", "Up to 11 eV, the mean ε₂, smoothed by 0.1 eV, has peaks of 2.9 at 5.6 eV, 1.1 at 6.8 eV and 3.0 at 8.7 eV.", "The remaining notes are on the crystal's structure and ground state.", "The magnetic order is undecided, since the lowest states are too close to rank with confidence.", "The gap depends on the order: in r²SCAN and on the same k-points, another state, with opposed spins and no net moment, has a gap that is 0.08 eV wider."]}, "run_times": {"this_property": ["HSE06 single point with band energies (12 atoms, 45 k-points, bands at 10 k-points, spin-polarised): 40 s on 16 vCPUs (Intel Xeon).", "r²SCAN single point with independent-particle optics (12 atoms, 224 k-points, 112-point k-mesh for the optics, 90 bands, k·p interpolation between the k-points, spin-polarised): 54 s on 16 vCPUs (AMD EPYC).", "r²SCAN single point with independent-particle optics (12 atoms, 224 k-points, 1 k-point for the optics, 19 empty bands, spin-polarised): 34 s on 16 vCPUs (Intel Xeon).", "Together these used 34 vCPU-minutes."]}}